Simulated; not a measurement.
{"formula": "SrCuAtO6", "space_group": "P312", "property": "relaxed structure and formation energy", "method": {"name": "r²SCAN+U (U = 3 eV on Cu)", "program": "our DFT code", "known_error": "On oxides, oxysalts and halides of mono- and divalent Cu in our tests, each left out of the fit of its elements' energies, it missed measured formation enthalpies by 0.02 eV per atom on average."}, "notes": ["A learned potential took the relaxation's first steps, and DFT finished it. No distortion of lower symmetry was looked for, except any that an order of spins or orbitals brings, so the crystal may be unstable against one.", "The values with spin–orbit coupling rest on a further run, with no atom moved and the spins started along c. All the others leave it out. In our tests on six compounds, our DFT code and VASP differed by 0.01 eV per atom on average in the coupling's effect on the formation energy.", "The hull is built from a list of measured and predicted phases of these elements, in the same method. Most of those were relaxed by a learned potential and then loosely by DFT, which in a few left the potential's cell as it was.", "The energies of the metals with a U, and of O₂, F₂ and Cl₂, each have a shift that is fitted to measured formation enthalpies.", "Our list of phases has no other structure of this formula, so none was compared.", "Nearly all the compounds of At from which the hull is built are copies of like elements' compounds, so a missing competing phase is likelier than usual.", "Spin–orbit coupling, left out unless a result names it, is strong in At. In our r²SCAN tests it raised four astatides' formation energies by 0.2 eV per At atom, lowered KAtF₄'s by as much, and narrowed the astatides' gaps by up to 0.9 eV.", "Astatine has no stable isotope, so this crystal is radioactive.", "Its gap is called direct or indirect in the zone of the magnetic cell, which is twice as large as the crystal's primitive cell and folds its bands.", "In our tests on ten oxides and oxychlorides of divalent Cu, the gap in r²SCAN with a U missed measured ones by 0.4 eV on average, and was from 1.0 too narrow to 0.4 too wide.", "r²SCAN+U can choose the wrong magnetic order, or give one to a crystal that really has none."], "values": {"formation_energy_eV_per_atom": -1.08, "energy_above_hull_meV_per_atom": 88, "band_gap_eV": 1.59, "gap_is_direct": false, "least_direct_gap_eV": 1.65, "density_g_per_cm3": 5.87, "volume_Å3_per_atom": 14.37, "magnetic_order": "antiferromagnetic", "kind_of_order_is_decided_in_this_method": true, "net_moment_μB_per_formula_unit": 0.0, "formation_energy_with_spin_orbit_eV_per_atom": -0.998, "band_gap_with_spin_orbit_eV": 1.58, "dimensions_of_bonding": 3, "is_polar": false, "nearest_neighbours_Å": {"Cu–O": 1.99, "At–O": 2.0, "Sr–O": 2.54}, "neighbours": {"Sr": "6 O at 2.54 Å [SrO₆ octahedron, angles 84 to 96°]", "Cu": "6 O at 1.99 Å [CuO₆ octahedron, angles 81 to 97°]", "At": "6 O at 2.00 Å", "O": "1 Cu at 1.99 Å, 1 At at 2.00 Å (Cu–O–At 99°) and 1 Sr at 2.54 Å"}, "lowest_mixture_of_other_formulas": [{"formula": "SrAt2O6", "space_group": "P-1", "share_of_atoms": 0.5, "formation_energy_eV_per_atom": -1.213, "structure_is_by_analogy": true}, {"formula": "SrCu2O4", "space_group": "I4_1/a", "share_of_atoms": 0.389, "formation_energy_eV_per_atom": -1.443, "structure_is_by_analogy": true}, {"formula": "O2", "share_of_atoms": 0.111}], "energy_above_that_mixture_meV_per_atom": 88}, "structure": {"cell": {"a": 5.238, "c": 5.443}, "sites": [["Sr", "1a", 0, 0, 0], ["Cu", "1d", "1/3", "2/3", 0.5], ["At", "1f", "2/3", "1/3", 0.5], ["O", "6l", 0.001, 0.3762, 0.7064]], "relaxed_in": "r²SCAN+U (U = 3 eV on Cu)", "before_relaxation": {"source": "a guess, made by putting other elements into another crystal's structure, with its cell estimated from like compounds, by learned potentials and a fit to DFT's volumes", "space_group": "P312", "cell": {"a": 5.258, "c": 5.454}, "sites": [["Sr", "1a", 0, 0, 0], ["Cu", "1d", "1/3", "2/3", 0.5], ["At", "1f", "2/3", "1/3", 0.5], ["O", "6l", 0.0131, 0.3839, 0.7056]]}}, "notes_on_the_results": {"notes": ["Through its 6 O, Sr shares corners with 6 Cu and 6 At. Through its 6 O, Cu shares edges with 3 At, and corners with 6 Sr. Through its 6 O, At shares edges with 3 Cu, and corners with 6 Sr.", "The formation energy is relative to fcc Sr (ferromagnetic in r²SCAN, unlike the real metal; the moments lower that metal by about 8 meV per Sr atom), Cu's fitted energy, solid At₂ (a calculated form, as the solid has never been made) and O₂'s fitted energy.", "The relaxed crystal is itself among the listed phases, one built by analogy with a form of SrCuIO₆.", "Occupations of the d shells' natural orbitals, out of 1 for each spin, with U = 3 eV on Cu: Cu, majority 0.99 × 5 and minority 0.99 × 3, 0.54 × 2."]}, "run_times": {"relaxation_and_ground_state": ["The learned potential PET-MAD, first guess at the structure, which DFT may not use (9 atoms): 11 s on 4 vCPUs (AMD EPYC).", "Our DFT code, r²SCAN+U single point, 8 runs: from 10 s (9 atoms, 4×4×4 k-mesh, light settings) to 73 s (9 atoms, 7×7×7 k-mesh, spin-polarised) on 4 vCPUs (Intel Xeon), summing to 5.2 min.", "Our DFT code, r²SCAN+U single point (18 atoms, 192 k-points, spin-polarised): 39 s on 16 vCPUs (Intel Xeon).", "Our DFT code, r²SCAN+U relaxation (9 atoms, 150 k-points, spin-polarised, 8 steps): 56 s on 16 vCPUs (Intel Xeon).", "Our DFT code, r²SCAN+U single point with band energies, 2 runs (18 atoms, 192 k-points, spin-polarised): 87 s (bands at 79 k-points) and 2.7 min (bands at 109 k-points) on 16 vCPUs (Intel Xeon).", "Our DFT code, r²SCAN+U single point with band energies (18 atoms, 24 k-points, bands at 14 k-points, spin-polarised): 87 s on 4 vCPUs (Intel Xeon).", "Our DFT code, r²SCAN+U+SOC single point with band energies (18 atoms, 24 k-points, bands at 14 k-points): 82 s on 16 vCPUs (Intel Xeon).", "Together these used 2.4 vCPU-hours."]}}